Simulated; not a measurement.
{"formula": "Ag3CdCl8", "space_group": "C2/m", "property": "one free layer's structure and bands, and the energy to peel it off the crystal", "method": {"name": "r²SCAN+rVV10", "program": "dft", "known_error": "Layers with moments or a Hubbard U are all but untested against measurement, and in our tests of r²SCAN+rVV10 on others its exfoliation energies lay within the wide scatter of measurements for three crystals and 35% under the one measurement for a fourth, and of gapless layers only graphene has been compared, whose work function it put 0.3 eV too low."}, "notes": ["The layer's values leave out spin–orbit coupling.", "The free layer keeps the order of spins that it has within the crystal, though the crystal as a whole is antiferromagnetic, and no other was tried.", "Without a Hubbard U, r²SCAN can turn an insulating oxide or halide with moments into a metal, so the real layer may have a gap.", "The shortest contact between the crystal's layers is Cl–Cl.", "The layer was relaxed with about 14 Å of vacuum between its images, keeping its symmetry, and wasn't tested for distortions or unstable vibrations. Its cell is converged to about 0.3% by its stress, with any steps made between relaxations in fixed cells.", "The space group and the ground state are the bulk crystal's, as are the sizes of the errors in the later notes, though their warnings about the method hold for the layer too.", "The remaining notes are on the crystal's structure and ground state.", "Without a U, r²SCAN+rVV10 can turn an insulating oxide or halide with moments into a metal.", "r²SCAN+rVV10 can give a metal moments that are too large, or that the real one lacks, and can choose the wrong order."], "structure": {"free_layer": {"layer_group_in_its_standard_setting": "c2/m11", "cell": {"a": 7.247, "b": 7.833, "gamma": 117.55}, "columns": ["element", "x", "y", "height_Å", "moment_within_its_sphere_μB"], "atoms": [["Ag", 0.0, 0.0, 0.0, 0.37], ["Ag", 0.0, 0.5, 0.0, 0.39], ["Ag", 0.5, 0.5, 0.0, 0.39], ["Cd", 0.5, 0.0, 0.0, 0.0], ["Cl", 0.3035, 0.1307, -1.486, 0.12], ["Cl", 0.8272, 0.1307, -1.486, 0.12], ["Cl", 0.807, 0.614, -1.464, 0.26], ["Cl", 0.3267, 0.6533, -1.373, 0.23], ["Cl", 0.6733, 0.3467, 1.373, 0.23], ["Cl", 0.193, 0.386, 1.464, 0.26], ["Cl", 0.1729, 0.8693, 1.486, 0.12], ["Cl", 0.6965, 0.8693, 1.486, 0.12]], "relaxed_in": "r²SCAN+rVV10"}, "bulk_crystal": {"cell": {"a": 12.857, "b": 7.275, "c": 6.889, "beta": 117.01}, "sites": [["Ag", "2a", 0, 0, 0], ["Ag", "4f", 0.25, 0.25, 0.5], ["Cd", "2b", 0, 0.5, 0], ["Cl", "4i", 0.2647, 0, 0.2726], ["Cl", "4i", 0.2602, 0, 0.7605], ["Cl", "8j", -0.0072, 0.2374, 0.2451]], "relaxed_in": "r²SCAN+rVV10", "starting_structure": "a calculated one from the Alexandria database"}}, "values": {"exfoliation_energy_meV_per_Å2": 14.0, "exfoliation_energy_meV_per_atom": 59, "layer_band_gap_eV": 0.0, "layer_work_function_eV": 7.1, "layer_magnetic_order": "ferromagnetic", "layer_net_moment_μB_per_formula_unit": 2.89, "layer_thickness_between_outermost_nuclei_Å": 2.97, "layer_strain_when_freed_percent": {"least": -0.4, "greatest": -0.3}, "layer_spacing_in_the_crystal_Å": 5.66, "shortest_contact_between_layers_Å": 3.43}, "ground_state": {"method": "r²SCAN+rVV10", "program": "dft", "energy_above_hull_meV_per_atom": 18, "magnetic_order": "antiferromagnetic"}, "notes_on_the_results": {"notes": ["The layer's bands touch or nearly do, so in this method any gap is under 0.05 eV."]}, "run_times": {"this_property": ["r²SCAN+rVV10 single point, 11 runs (spin-polarised): from 16 s (12 atoms, 64 k-points, cell with vacuum) to 7.8 min (24 atoms, 384 k-points) on 16 vCPUs, summing to 38 min.", "r²SCAN+rVV10 relaxation in a fixed cell, 4 runs (12 atoms, 64 k-points, spin-polarised, cell with vacuum, 4 steps): 18 to 46 s each on 16 vCPUs, summing to 1.7 min.", "r²SCAN+rVV10 single point with band energies, 2 runs (12 atoms, 64 k-points, spin-polarised, cell with vacuum): 32 s (bands at 56 k-points) and 43 s (bands at 74 k-points) on 16 vCPUs (AMD EPYC).", "Together these used 11 vCPU-hours."]}}